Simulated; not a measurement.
{"formula": "In4Se3", "space_group": "Pnnm", "property": "point defect", "of": {"defect": "P on Se's site", "site": ["Se", "4g", 0.3484, 0.0957, 0]}, "method": {"name": "HSE06 supercell at one k-point, with the atoms held where r²SCAN+rVV10 left them after a search in PBEsol, and corrected for its size", "program": "VASP 6.6.1, with our DFT code for the band gap and the permittivities, and pydefect 0.10.1 for the correction", "known_error": "Only two deep acceptors' levels were checked, which were 0.06 and 0.13 eV deeper than measured."}, "notes": ["Only the nearest neighbours are listed, so longer bonds may be left out.", "A shallow level's depth isn't the hybrid's own, since the model takes its mass and permittivity from the study in r²SCAN."], "caution": "Some of these results are doubtful; see the notes after them.", "values": {"host_band_gap_eV": 0.6, "stable_charges": [0, -1], "transition_levels": [{"charges": "0/-1", "above_valence_band_eV": 0.0, "below_conduction_band_eV": 0.6, "kind": "shallow acceptor"}]}, "structure": {"cell": {"a": 12.369, "b": 15.302, "c": 4.099}, "sites": [["In", "4g", 0.0251, 0.1865, 0], ["In", "4g", 0.1048, 0.4253, 0], ["In", "4g", 0.1434, 0.0327, 0], ["In", "4g", 0.1607, 0.7099, 0], ["Se", "4g", 0.3432, 0.4241, 0], ["Se", "4g", 0.3484, 0.0957, 0], ["Se", "4g", 0.3609, 0.7704, 0]], "relaxed_in": "r²SCAN+rVV10", "starting_structure": "a calculated one from the Materials Project"}, "ground_state": {"method": "r²SCAN+rVV10", "program": "our DFT code", "energy_above_hull_meV_per_atom": 9, "magnetic_order": "none"}, "notes_on_the_results": {"notes": ["Charges from +1 to −1 were calculated, in a supercell of 84 atoms whose images lie 12.3 Å apart. There, at one mean-value k-point, away from Γ, VASP relaxed twelve defect structures with PBEsol, and then, with r²SCAN+rVV10, the best at each charge that the defect held. A relaxation stops, often at its first step in the second functional, once it is predicted to gain under 4 meV more in the first or 8 meV in the second, and that gain is counted. One that runs out of steps may have up to 50 meV left. The size correction (after Kumagai and Oba) uses a static permittivity of 22 to 31 by axis, from our DFT code's perturbation theory with r²SCAN. That functional gives this crystal a direct gap of only 0.44 eV, so the permittivity is a rough one, from a coarse k-mesh that avoids the points of high symmetry. Of three sites it is on the one that is lowest at a charge of −1, by 0.04 and 0.24 eV in PBEsol. Its other charges were started only there, and on another site its levels may differ.", "VASP then ran HSE06 on two of the defect's structures and on the perfect cell, with the atoms held. Those are the states that were stable in r²SCAN or might become so, and the hybrid hasn't tested any other charge. The valence-band top is the perfect cell's highest level, moved by r²SCAN's step from its k-point to the true top, and the gap of 0.6 eV is HSE06's by our DFT code.", "As the Fermi level rises through the gap, the defect's charge goes from 0 to −1. (0/−1) is shallow: no deeper state of its hole was found, and a hydrogen-like model with a calculated band mass of 0.29 free-electron masses binds it by under 0.01 eV. No positive state was found to be stable in the gap.", "Counting from the valence-band top, the study from r²SCAN+rVV10's energies, in the same gap, has (0/−1) shallow, under 0.01 eV from the valence-band top by a hydrogen-like model.", "At a charge of −1, it has 5 In at 2.58 to 3.12 Å, where Se had 3 In at 2.70 Å.", "In HSE06 some of the charge is in a band at a charge of 0, so that state is left out.", "These further numbers aren't settled. A state at a charge of 0 isn't counted, since some of the charge is in a band. If it is counted, then by HSE06's own states, at 0 and −1, (0/−1) lies 0.10 eV inside the valence band. The energy of so spread a hole depends on the cell. At its one k-point, the perfect crystal's highest filled level lies 0.27 eV below the valence-band top, and the hole gains up to 0.06 eV by exchange with itself.", "The remaining notes are on the crystal's structure and ground state.", "In r²SCAN+rVV10, a gap as narrow as this crystal's is often half the real one, or less."]}, "run_times": {"this_property": ["Our DFT code, r²SCAN single point (28 atoms, 12 k-points): 23 s on 4 vCPUs (AMD EPYC).", "Our DFT code, r²SCAN single point (28 atoms, 60 k-points): 19 s on 16 vCPUs (AMD EPYC).", "Our DFT code, r²SCAN single point with band energies, 4 runs (28 atoms, 32 k-points): from 16 s (bands at 7 k-points) to 42 s (bands at 70 k-points) on 16 vCPUs (AMD EPYC), summing to 95 s.", "Our DFT code, r²SCAN single point with band energies (28 atoms, 24 k-points, bands at 4 k-points): 49 s on 4 vCPUs (Intel Xeon Platinum 8488C).", "Our DFT code, HSE06 single point with band energies (28 atoms, 12 k-points, bands at 3 k-points): 3.5 min on 32 vCPUs (Intel Xeon).", "Our DFT code, r²SCAN DFPT permittivity and Born charges with their ground state (28 atoms, 12 k-points): 12 min on 16 vCPUs (AMD EPYC).", "Our DFT code, r²SCAN DFPT Γ-point phonons with their ground state (28 atoms, 12 k-points): 4.1 min on one H100 GPU.", "pydefect, finite-size charge corrections, 12 runs: 2 s each on 4 vCPUs, summing to 24 s.", "Its runs, timed or not, include those on the perfect crystal, and the semilocal search for the defect's structures."]}}